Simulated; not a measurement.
{"formula": "Mg2ZnN2", "space_group": "I4/mmm", "property": "electric field gradients and quadrupole couplings", "method": {"name": "r²SCAN", "program": "dft", "known_error": "In our tests on 74 crystals, 83 quadrupole couplings of various elements lay typically 10% from the measured ones, and within 25% four times in five, though small ones can be far off."}, "notes": ["The gradients are for atoms at rest. Vzz is the tensor's principal value of largest size. A coupling is the size of eQVzz/h, for the isotope's tabulated quadrupole moment Q (Stone, IAEA, INDC(NDS)-0833, 2021)."], "values": {"sites": {"Mg": {"Vzz_1e21_V_per_m2": 2.0, "asymmetry": 0.0, "isotope": "25Mg", "quadrupole_coupling_size_MHz": 9.61, "highest_NQR_line_MHz": 2.88}, "Zn": {"Vzz_1e21_V_per_m2": -22.9, "asymmetry": 0.0, "isotope": "67Zn", "quadrupole_coupling_size_MHz": 67.4, "highest_NQR_line_MHz": 20.2}, "N": {"Vzz_1e21_V_per_m2": 4.06, "asymmetry": 0.0, "Vzz_axis": "along c (towards a neighbouring Zn)", "isotope": "14N", "quadrupole_coupling_size_MHz": 2.01, "highest_NQR_line_MHz": 1.5}}}, "structure": {"cell": {"a": 3.128, "c": 12.132}, "sites": [["Mg", "4e", 0, 0, 0.3277], ["Zn", "2a", 0, 0, 0], ["N", "4e", 0, 0, 0.1504]], "relaxed_in": "r²SCAN", "starting_structure": "a calculated one, made by putting other elements into a structure from the Materials Project or the Crystallography Open Database and relaxing it with the learned potential PET-OMat"}, "ground_state": {"method": "r²SCAN", "program": "dft", "energy_above_hull_meV_per_atom": 62, "magnetic_order": "none"}, "notes_on_the_results": {"notes": ["By Löwdin's projections, N's p orbital along the axis of Vzz holds 1.53 electrons, and the two across it 1.72 each on average. These counts move charge from anions to cations, so they compare only between sites with like neighbours, and to about 0.03 electron. In our tests an imbalance of under 0.2 electron followed the gradient poorly.", "The remaining notes are on the crystal's structure and ground state.", "The crystal lies 62 meV per atom above another structure of this formula, one from our own calculations in space group I4/mmm too but with its atoms arranged differently.", "At its size, the gap in r²SCAN is typically 20 to 40% too narrow, by our tests, and can be under half the real one."]}, "run_times": {"this_property": ["r²SCAN single point with electric field gradients (5 atoms, 675 k-points): 4 s on 4 vCPUs (AMD EPYC).", "r²SCAN single point (5 atoms, 675 k-points): 4 s on 4 vCPUs (AMD EPYC).", "Together these used 32 vCPU-seconds."]}}